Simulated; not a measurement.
{"formula": "LiZnBO3", "space_group": "P-1", "property": "lattice thermal conductivity", "of": {"temperature_K": 600}, "method": {"name": "the phonons' Boltzmann equation by relaxation times, with three-phonon and isotope scattering, and wave-like tunnelling between branches, on forces from r²SCAN", "program": "The DFT code and phono3py 4.13, with our own scripts for the force constants", "known_error": "In our tests near 300 K, some in PBEsol, crystals that were too anharmonic for this method or had imaginary modes came out at 0.3 to 4 times the measured value."}, "notes": ["The crystal is taken as perfectly ordered, and any mixing of its elements on one kind of site, as in a solid solution, would usually lower the conductivity, and greatly if their masses differ widely.", "An element's sites are numbered in the order in which the structure lists them.", "The remaining notes are on the crystal's structure and ground state.", "The gap in r²SCAN is typically 20 to 30% too narrow, by our tests."], "caution": "Some of these results are doubtful; see the notes after them.", "structure": {"cell": {"a": 5.06, "b": 6.006, "c": 7.989, "alpha": 103.46, "beta": 89.96, "gamma": 90.47}, "sites": [["Li", "2i", 0.1733, 0.2723, 0.1029], ["Li", "2i", 0.1774, 0.9693, 0.7738], ["Zn", "2i", 0.322, 0.1551, 0.4204], ["Zn", "2i", 0.3426, 0.4618, 0.7829], ["B", "2i", 0.1737, 0.6641, 0.4133], ["B", "2i", 0.3341, 0.8368, 0.0759], ["O", "2i", 0.0983, 0.3253, 0.5988], ["O", "2i", 0.2007, 0.9965, 0.1973], ["O", "2i", 0.2004, 0.7343, 0.9273], ["O", "2i", 0.3, 0.8345, 0.5346], ["O", "2i", 0.3064, 0.4901, 0.3045], ["O", "2i", 0.4034, 0.2128, 0.9025]], "relaxed_in": "r²SCAN", "starting_structure": "a calculated one from the Materials Cloud three-dimensional crystals database, as copied in the data set Massive Atomic Diversity"}, "values": {"conductivity_W_per_m_K": null}, "ground_state": {"method": "r²SCAN", "program": "dft", "energy_above_hull_meV_per_atom": 0, "magnetic_order": "none"}, "notes_on_the_results": {"notes": ["The conductivity isn't settled, since the fitted force constants give imaginary phonons, among them one of 10i cm⁻¹ at Γ, moving the atoms mostly along b, with 78% of its kinetic energy on Zn (72% on Zn1) and 17% on O, which may be the fit's error or a real instability.", "With the imaginary modes simply left out, phono3py gives 1.1 W/(m K) at 600 K, as a mean over directions, with principal values from 0.71 to 1.4. That is by relaxation times and tunnelling, and without four-phonon scattering. It may be far off, and counts as no value. In our test in DFT, five real crystals with modes of up to 110i cm⁻¹ came out at 0.3 to 1.9 times their measured conductivities.", "Its harmonic spectrum, by frozen waves, leaves it unsettled whether any mode is imaginary. The lowest came out at 6i cm⁻¹ at Γ."]}, "run_times": {"this_property": ["Drawing of randomly displaced supercells: 5 s on 4 vCPUs (AMD EPYC).", "r²SCAN single point, 128 runs: from 5 s (72 atoms, 2×2×2 k-mesh) to 19 s (120 atoms, 2×2×2 k-mesh) on 16 vCPUs, summing to 20 min.", "r²SCAN single point, 18 runs: from 11 s (72 atoms, 4 k-points) to 15 s (96 atoms, 2 k-points) on 4 vCPUs (AMD EPYC), summing to 4.0 min.", "r²SCAN DFPT permittivity and Born charges with their ground state (24 atoms, 48 k-points, further k-points of its own for the field's response): 19 s on 16 vCPUs (AMD EPYC).", "phono3py, harmonic phonons, after a fit of force constants to given forces (24 atoms, 245 q-points): 15 min on 16 vCPUs (AMD EPYC).", "phono3py, phonon Boltzmann transport by relaxation times with three-phonon scattering, after a fit of force constants to given forces (24 atoms, 245 q-points): 18 min on 16 vCPUs (AMD EPYC).", "Together these used 15 vCPU-hours."]}}